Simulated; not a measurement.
{"formula": "Ni2IrSi", "space_group": "Fmmm", "property": "Bader charges", "method": {"name": "r²SCAN, with Bader's analysis of the density", "program": "our DFT code", "known_error": "In our tests on over 100 crystals, our DFT code's and VASP's mean charges of an element differed by 0.01 e in the median, and by about 0.3 e at most, in perchlorates, where our DFT code's match a calculation with all the electrons."}, "notes": ["Sites are numbered by element in the order of the structure's list, and are given only where an element's atoms differ by 0.05 e or more.", "A Bader charge is not an oxidation state: in a salt it's usually smaller, and in an alloy it also counts how the atoms share the space.", "Our own script averages the atoms' charges, and gives any maximum of the density on a bond between two like atoms of a non-metal or metalloid to those atoms.", "Electrons between the atoms, as in an electride, count as an atom's unless the density has a maximum there.", "The values leave out spin–orbit coupling."], "caution": "The crystal's structure or ground state is in some doubt; see the notes after the results.", "structure": {"cell": {"a": 6.801, "b": 7.263, "c": 7.555}, "sites": [["Ni", "8f", 0.25, 0.25, 0.25], ["Ni", "8i", 0, 0, 0.2169], ["Ir", "8g", 0.2936, 0, 0], ["Si", "8h", 0, 0.2273, 0]], "relaxed_in": "r²SCAN", "starting_structure": "a calculated one from the Alexandria database"}, "values": {"mean_charges_e": {"Ni": 0.02, "Ir": -1.04, "Si": 1.0}, "charges_of_unlike_sites_e": {"Ni1": 0.07, "Ni2": -0.03}, "mean_basin_volumes_Å3": {"Ni": 10.2, "Ir": 17.0, "Si": 9.2}}, "ground_state": {"method": "r²SCAN", "program": "our DFT code", "energy_above_hull_meV_per_atom": 19, "magnetic_order": "ferromagnetic", "kind_of_order_is_decided_in_this_method": false}, "notes_on_the_results": {"notes": ["The remaining notes are on the crystal's structure and ground state.", "The magnetic order is undecided, since the lowest states are too close to rank with confidence. DFT often gives a metal weak moments that the real one lacks, so this one's may not be real."]}, "run_times": {"this_property": ["Our DFT code, r²SCAN single point with Bader charges (8 atoms, 10×10×10 k-mesh, spin-polarised): 33 s on 16 vCPUs (AMD EPYC)."]}}